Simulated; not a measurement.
{"formula": "BaAg2GeSe2S2", "space_group": "C2", "property": "orbital make-up of the electronic states", "method": {"name": "r²SCAN+rVV10, with Löwdin's projections of the states", "program": "our DFT code", "known_error": "In our tests on 61 crystals, our DFT code and VASP agreed within 0.05 eV on a centre and 1 point on a share nine times in ten, but another choice of orbitals often changes a share by 10 to 60% of itself, and typically moves a centre by 0.1 eV, or by 0.3 for an early metal's d and 0.7 for a metal's p."}, "notes": ["Our DFT code projects the states on free atoms' orbitals, made orthogonal by Löwdin's method, and our own script averages over energy, so counts and shares are approximate.", "A shell's centre is the mean energy of the middle 80% of its filled states, over all its element's atoms, and its marks are the means around their 10% and 90% points. Its count includes its share of the bonds, so a formally empty shell has one too.", "Energies are from the valence-band top, and states are counted down to −12 eV, or −17 for Ba 5p, Ge 4s, Ge 4p, Se 4p and S 3p. A shell may have gaps between its marks, so its centre is a mean and needn't be a level. Weight in a distant band can pull a mark far out, and the centre too.", "The shares of the highest filled and the lowest empty state are means over any states that are degenerate with them. Those within 0.3 eV can differ, since a flatter band nearby can outweigh that state.", "The empty d shell of Ba is projected on for the shares, and not for the counts.", "The d shell of Ba is wide enough to take in part of the neighbours' states, so its weight in the filled states can be too high.", "These states are calculated without spin–orbit coupling, which would split Ba 5p and Se 4p.", "The remaining notes are on the crystal's structure and ground state.", "r²SCAN+rVV10 puts Cu's and Ag's filled d levels too high, so such a compound's gap is typically 0.6 to 1.1 eV too narrow, and can close."], "caution": "Some of these results are doubtful; see the notes after them.", "values": {"filled_shells": {"Ag 4d": {"electrons_per_atom": 9.8, "centre_eV": -4.03, "lower_mark_eV": -5.2, "upper_mark_eV": -2.4}, "Ba 5p": {"electrons_per_atom": 6.0, "centre_eV": -13.42, "lower_mark_eV": -14.1, "upper_mark_eV": -12.9}, "Ge 4s": {"electrons_per_atom": 1.2, "centre_eV": -10.92, "lower_mark_eV": -15.1, "upper_mark_eV": -7.5}, "Ge 4p": {"electrons_per_atom": 2.2, "centre_eV": null, "lower_mark_eV": null, "upper_mark_eV": -3.2}, "Se 4p": {"electrons_per_atom": 4.8, "centre_eV": -3.27, "lower_mark_eV": -6.0, "upper_mark_eV": -1.3}, "S 3p": {"electrons_per_atom": 4.9, "centre_eV": -3.67, "lower_mark_eV": -6.3, "upper_mark_eV": -1.5}}, "shares_within_0.3_eV_of_the_valence_band_top_percent": {"Se 4p": 43, "S 3p": 28, "Ag 4d": 25, "Ge 4p": 1, "the rest": 3}, "shares_within_0.3_eV_of_the_conduction_band_bottom_percent": {"Ge 4s": 8, "Se 4p": 7, "S 3p": 6, "Ba 5d": 3, "Ag 4d": 1, "the rest": 76}, "shares_of_the_highest_filled_state_percent": {"Se 4p": 44, "S 3p": 29, "Ag 4d": 25, "the rest": 2}, "shares_of_the_lowest_empty_state_percent": {"Ge 4s": 8, "Se 4p": 3, "Ba 5d": 3, "S 3p": 2, "Ag 4d": 1, "the rest": 83}}, "structure": {"cell": {"a": 10.665, "b": 6.97, "c": 6.965, "beta": 130.15}, "sites": [["Ag", "4c", 0.2494, 0, 0.2636], ["Ba", "2a", 0, 0.5124, 0], ["Ge", "2b", 0, 0.9894, 0.5], ["Se", "4c", 0.1561, 0.1923, 0.8527], ["S", "4c", 0.1586, 0.8083, 0.4717]], "relaxed_in": "r²SCAN+rVV10", "starting_structure": "a calculated one from the Open Quantum Materials Database"}, "ground_state": {"method": "r²SCAN+rVV10", "program": "our DFT code", "energy_above_hull_meV_per_atom": 7, "magnetic_order": "none"}, "notes_on_the_results": {"notes": ["Part of Ge 4p lies far down, among the s bands, which pull its lower mark down to −13.9 eV, and can pull its centre too, which comes out at −7.12 eV, so neither is given as a value.", "The highest energy at which Ba 5p holds most of the states is −12.70 eV, and the next band begins 3.90 eV above that.", "The rest of the states lies in shells that aren't named, such as most elements' outer s, or in no orbital, as between the atoms. At the conduction-band bottom it is so large that the named shells are a poor description. Most metals' empty p shells aren't projected on, so their neighbours' counts and shares take in part of that weight."]}, "run_times": {"this_property": ["Our DFT code, r²SCAN+rVV10 single point with density of states, 2 runs (8 atoms, 6×6×6 k-mesh, 11×11×11 k-mesh for the density of states): 47 to 50 s each on 16 vCPUs (AMD EPYC).", "Of these, the runs added for the analysis of the shells (methods run: r²SCAN+rVV10) used 13 vCPU-minutes.", "Of these, the runs added for the analysis of the band edges (methods run: r²SCAN+rVV10) used 13 vCPU-minutes.", "A calculation may also rest on runs that weren't added for it."]}}